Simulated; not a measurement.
{"formula": "La2Fe2Ge2C", "space_group": "C2/m", "property": "relaxed structure and formation energy", "method": {"name": "r²SCAN", "program": "dft", "known_error": "On magnetic metals in our tests, it missed measured formation enthalpies by 0.08 eV per atom and volumes by 2% on average. Its competing phases and elements may have used any of our builds. Put on one zero, their energies agreed within 0.13 meV per atom in nine of ten, but about one magnetic run in fifty ended in another state."}, "notes": ["A learned potential took the relaxation's first steps, and DFT finished it. No distortion of lower symmetry was looked for, except any that an order of spins or orbitals brings, so the crystal may be unstable against one.", "The hull is built from a list of measured and predicted phases of these elements, in the same method. Most of those were relaxed by a learned potential and then loosely by DFT, which in a few left the potential's cell as it was.", "In our tests the cohesive energies of 22 transition metals missed by 0.4 eV per atom on average, and a compound carries its elements' errors in proportion.", "Our list of phases has no other structure of this formula, so none was compared.", "r²SCAN puts the magnetic metals Cr, Fe and Co too low in energy beside many of their compounds, so one that has been made can seem unstable, most of all where that element is among its competing phases. In our tests, the formation energies of CoSb, Co₂P, Zr₂Co, HfCo₂, FeGe, FeSi and Cr₃Si lay about 0.1 to 0.2 eV per atom above measured ones, but those of Pt's alloys with Cr or Fe (CrPt₃, FePt, FePt₃ and Fe₃Pt) lay about as far below.", "r²SCAN can give a metal moments that are too large, or that the real one lacks, and can choose the wrong order."], "caution": "Some of these results are doubtful; see the notes after them.", "structure": {"cell": {"a": 11.406, "b": 4.158, "c": 7.27, "beta": 129.23}, "sites": [["La", "4i", 0.4445, 0, 0.7059], ["Fe", "4i", 0.1886, 0, 0.087], ["Ge", "4i", 0.1782, 0, 0.737], ["C", "2a", 0, 0, 0]], "relaxed_in": "r²SCAN", "before_relaxation": {"source": "a calculated one from the Alexandria database", "space_group": "C2/m", "cell": {"a": 11.125, "b": 4.1, "c": 7.202, "beta": 128.03}, "sites": [["La", "4i", 0.4459, 0, 0.7057], ["Fe", "4i", 0.187, 0, 0.0775], ["Ge", "4i", 0.1827, 0, 0.7419], ["C", "2a", 0, 0, 0]]}}, "values": {"formation_energy_eV_per_atom": -0.532, "energy_above_hull_meV_per_atom": 7, "cohesive_energy_eV_per_atom": 5.18, "band_gap_eV": 0.0, "states_at_fermi_level_per_eV_per_atom": 0.13, "unenhanced_sommerfeld_coefficient_mJ_per_K2_per_mol_of_atoms": 0.31, "density_g_per_cm3": 6.8, "volume_Å3_per_atom": 19.08, "magnetic_order": "antiferromagnetic", "kind_of_order_is_decided_in_this_method": true, "net_moment_μB_per_formula_unit": 0.0, "dimensions_of_bonding": 3, "is_polar": false, "nearest_neighbours_Å": {"Fe–C": 1.82, "Fe–Ge": 2.41, "La–C": 2.75}, "neighbours": {"La": "2 C at 2.75 Å (98° apart), 6 Fe at 3.16 to 3.49 Å, 6 Ge at 3.18 to 3.59 Å and 4 La (1 at 3.61, 1 at 3.92 and 2 at 4.02 Å)", "Fe": "1 C at 1.82 Å, 3 Ge (2 at 2.41 and 1 at 2.47 Å), 6 La at 3.16 to 3.49 Å and 2 Fe at 3.18 Å", "Ge": "3 Fe (2 at 2.41 and 1 at 2.47 Å), 5 La (1 at 3.18, 2 at 3.27 and 2 at 3.31 Å) and 1 Ge at 3.27 Å [1 more La at 3.59 Å]", "C": "2 Fe at 1.82 Å (180° apart) and 4 La at 2.75 Å [CFe₂La₄ octahedron, angles 82 to 98°]"}, "lowest_mixture_of_other_formulas": [{"formula": "LaGe", "space_group": "Cmcm", "share_of_atoms": 0.571, "formation_energy_eV_per_atom": -0.942, "structure_is_from": "the Materials Project"}, {"formula": "Fe", "share_of_atoms": 0.286}, {"formula": "C", "share_of_atoms": 0.143}], "energy_above_that_mixture_meV_per_atom": 7}, "notes_on_the_results": {"notes": ["The states at the Fermi level are averaged over about 0.1 eV. Its bands overlap so little that this average may be what gives it most of them, so they and the Sommerfeld coefficient are only rough.", "The formation energy is relative to double hcp La, ferromagnetic bcc Fe, diamond Ge and graphite.", "The relaxed crystal is itself among the listed phases, one from Alexandria.", "In its magnetic order, a distortion strains the crystal by up to 0.5% and shifts atoms by up to 0.03 Å, which is averaged out in the structure that is given.", "It has no gap, as the valence and conduction bands overlap, by at least 0.11 eV."]}, "run_times": {"relaxation_and_ground_state": ["The learned potential PET-OMat, first guess at the structure, which DFT may not use (7 atoms): 10 s on 4 vCPUs (AMD EPYC).", "r²SCAN single point, 6 runs (7 atoms): from 14 s (360 k-points, light settings) to 26 s (672 k-points) on 4 vCPUs (AMD EPYC), summing to 1.7 min.", "r²SCAN single point, 30 runs: from 10 s (7 atoms, 360 k-points, spin-polarised, light settings) to 59 s (28 atoms, 192 k-points, spin-polarised) on 16 vCPUs (AMD EPYC), summing to 8.9 min.", "r²SCAN relaxation, 11 runs: from 13 s (7 atoms, 360 k-points, 6 steps) to 82 s (14 atoms, 168 k-points, spin-polarised, 7 steps) on 16 vCPUs (AMD EPYC), summing to 9.3 min.", "r²SCAN single point with band energies, 3 runs (14 atoms, 384 k-points, spin-polarised): from 48 s (bands at 15 k-points) to 94 s (bands at 480 k-points) on 16 vCPUs (AMD EPYC), summing to 3.2 min.", "Together these used 5.8 vCPU-hours."]}}